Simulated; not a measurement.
{"formula": "(H3O)LiSO4", "space_group": "Pna2_1", "property": "doping limits", "method": {"name": "r²SCAN supercells of the charged native defects, at one k-point, corrected for their size, and set against HSE06's band edges", "program": "VASP 6.6.1, with our DFT code for the band edges and the permittivity, and pydefect 0.10.1 for the correction", "known_error": "Where two crystals' limits differed by 0.75 eV or more, the one with the lower value had reached the higher measured carrier density in 26 of 26 p-type pairs, mostly against three oxides, and 36 of 47 n-type ones, and in wide gaps the limits can be too hopeful by 0.7 eV or more."}, "notes": ["A limit is the Fermi level at which the first of these native defects costs nothing, and says nothing of whether a dopant dissolves or is shallow.", "The remaining notes are on the crystal's structure and ground state.", "The gap in r²SCAN is typically 20 to 30% too narrow, by our tests."], "caution": "Some of these results are doubtful; see the notes after them.", "structure": {"cell": {"a": 8.425, "b": 8.345, "c": 5.622}, "sites": [["Li", "4a", 0.1989, 0.0825, 0], ["H", "4a", 0.01, 0.1793, 0.4846], ["H", "4a", 0.0926, 0.6471, 0.923], ["H", "4a", 0.1003, 0.3388, 0.3594], ["S", "4a", 0.1891, 0.9361, 0.5024], ["O", "4a", 0.0133, 0.2995, 0.4678], ["O", "4a", 0.0221, 0.9887, 0.5301], ["O", "4a", 0.1984, 0.7753, 0.4032], ["O", "4a", 0.2319, 0.554, 0.8396], ["O", "4a", 0.2322, 0.4427, 0.2392]], "relaxed_in": "r²SCAN", "starting_structure": "a calculated one from the Materials Cloud three-dimensional crystals database, as copied in the data set Massive Atomic Diversity"}, "values": {"host_band_gap_eV": 7.69, "p_type_limit_above_valence_band_eV": null, "n_type_limit_below_conduction_band_eV": 4.12, "growth_for_these_limits": "the best for each doping", "are_only_lower_bounds": true}, "ground_state": {"method": "r²SCAN", "program": "our DFT code", "energy_above_hull_meV_per_atom": 10, "magnetic_order": "none"}, "notes_on_the_results": {"notes": ["The limits are from vacancies of Li, H, S and O; the vacancies of whole SO₄ and H₃O ions; interstitial Li, H, S and O; the antisites O on Li, O on H, O on S, Li on O, H on O, S on O, S on Li, S on H, Li on S and H on S. Of the sites of O, only three were calculated. Net charges are in brackets, with any spin. With its electrons paired, each is taken at its usual charges, or, if it has none, at growing charges of both signs, up to one that is too great for it, and beyond 4 only as far as its ions' full charges lead. Unpaired electrons are tried where one of those states has a level for them. A listed state needn't be the defect's stable one anywhere in the gap, and at a high charge may include carriers that the host traps beside it. No molecular ion was calculated as an interstitial. The supercell has 80 atoms, and its images lie 10.1 Å apart. There, at one mean-value k-point, away from Γ, VASP relaxed 164 defect structures with PBEsol, and then, with r²SCAN, each defect's best at each charge that it held. A relaxation stops, often at its first step in the second functional, once it is predicted to gain under 4 meV more in the first or 8 meV in the second, and that gain is counted. One that runs out of steps may have up to 50 meV left. The size correction (after Kumagai and Oba) uses a static permittivity of 5.0 to 6.6 by axis.", "Aligned by the mean electrostatic potential, HSE06's valence-band top lies 0.85 eV below r²SCAN's, and its conduction-band bottom 0.37 eV above r²SCAN's, whose gap is 6.46 eV with the supercell's settings. The chemical potentials are bounded by the crystal's competing phases, calculated in our DFT code with r²SCAN at 0 K, and by H₂ and O₂ at 1000 K and 1 bar, with free energies from CODATA and the NIST-JANAF tables. Any lower form of its own formula is ignored. These energies put the crystal 10 meV per atom above its competing phases of other formulas, which is within the functional's error, so it is taken as level with them, which narrows the chemical potentials' range or fixes them.", "p-type limit: not settled, since a calculation gave no energy for S on Li (5+), which might pin first. The structures that did settle put it at 1.88 eV or more, counted from the valence-band top into the gap. With the Fermi level at that value, interstitial H (+) costs nothing. This is with chemical potentials, counted from the elements at 0 K, of −3.91 eV for Li, −1.05 eV for H, −2.09 eV for S and −1.10 eV for O, in equilibrium with O₂ gas at 1000 K and 1 bar, solid (H₅O₂)₂(SO₄) from the Materials Project, solid (H₃O)HSO₄ from the Materials Project and solid Li₂SO₄ from the Materials Project.", "In that growth, with the Fermi level at the valence-band top, the formation energies, in the order in which the donors would pin it, are −1.88 eV for interstitial H (+), −1.62 eV for interstitial Li (+), −3.07 eV for the O vacancy (2+), −3.56 eV for Li on O (3+), −2.15 eV for the SO₄ vacancy (2+), −1.47 eV for Li on O (2+, spin 1/2), −1.77 eV for S on H (3+), −0.34 eV for H on O (+), −0.29 eV for S on H (2+, spin 1/2), 0.27 eV for Li on O (+), 0.93 eV for S on O (2+), 1.05 eV for O on H (2+, spin 1/2), 1.69 eV for O on H (3+), 2.86 eV for O on Li (2+, spin 1/2), 1.45 eV for the O vacancy (+, spin 1/2), 2.18 eV for O on H (+), 2.56 eV for S on O (+, spin 1/2), 3.03 eV for the SO₄ vacancy (+, spin 1/2), 3.20 eV for O on Li (+), 6.75 eV for O on S (2+) and 6.05 eV for O on S (+, spin 1/2). Where a defect costs more at a greater charge, by these energies it never takes that charge with the Fermi level in the gap. For interstitial S (6+), a lower form of O on S (2+), O on S (4+), a lower form of S on O (2+), S on O (4+), S on O (6+), S on O (8+) and S on O (3+) there is only a rough estimate from PBEsol, by which each would pin the Fermi level later. Interstitial H (+) has 2 O at 1.15 to 1.29 Å, and 2 O atoms have moved 1.2 to 1.3 Å towards it.", "n-type limit: 4.12 eV, counted from the conduction-band bottom into the gap. With the Fermi level there, the H₃O vacancy (−) costs nothing. This is with chemical potentials, counted from the elements at 0 K, of −3.57 eV for Li, −0.71 eV for H, −0.06 eV for S and −1.78 eV for O, in equilibrium with H₂ gas at 1000 K and 1 bar, solid (H₅O₂)₂(SO₄) from the Materials Project, solid (H₃O)HSO₄ from the Materials Project and solid Li₂SO₄ from the Materials Project.", "In that growth, with the Fermi level at the conduction-band bottom, the formation energies, in the order in which the acceptors would pin it, are −4.12 eV for the H₃O vacancy (−), −4.11 eV for the H vacancy (−), −3.88 eV for the Li vacancy (−), −4.49 eV for O on H (2−, spin 1/2), −4.48 eV for interstitial O (2−), −0.53 eV for interstitial H (−), −0.14 eV for O on Li (−), 0.03 eV for O on H (−), 0.19 eV for interstitial O (−, spin 1/2), 2.79 eV for O on S (2−) and 7.54 eV for O on S (−, spin 1/2). For the S vacancy (6−), interstitial O (3−), a lower form of interstitial H (−), O on Li (3−), O on Li (2−), O on H (3−), O on S (4−), O on S (6−), O on S (8−), O on S (3−), Li on O (−), Li on O (3−), Li on S (5−), H on S (5−), S on O (2−) and S on O (4−) there is only a rough estimate from PBEsol, by which each would pin the Fermi level later. Around the H₃O vacancy (−), its 3 nearest O (at first 2.45 to 2.62 Å away) move by up to 0.7 Å outwards and 0.1 Å inwards, counted from where the ion's middle was.", "HSE06 often falls short in a gap this wide. DD-RSH-CAM, a hybrid whose exact exchange follows the crystal's screening in r²SCAN, puts the band edges 11.1 eV apart, by our DFT code and without spin–orbit coupling. In oxides that is often 0.5 eV or more too wide. With its edges in place of HSE06's, the same defects would give an n-type limit of 5.11 eV. That can't be trusted across so large a difference, but the limits from HSE06 are probably too hopeful.", "O on Li (3+), S on H (5+) and S on H (4+) are left out, since each doesn't hold that charge here, and takes electrons from the valence band or from distant atoms. Whether a defect holds a charge was tested only in PBEsol or r²SCAN, so a state that is left out might be held with the Fermi level between r²SCAN's band edge and HSE06's."]}, "run_times": {"this_property": ["Our DFT code, r²SCAN single point, 2 runs (40 atoms): 11 s (24 k-points) and 45 s (120 k-points) on 4 vCPUs (Intel Xeon 6975P-C).", "Our DFT code, HSE06 single point (40 atoms, 16 k-points): 60 s on 16 vCPUs (AMD EPYC).", "Our DFT code, r²SCAN single point with band energies (40 atoms, 54 k-points, bands at 4 k-points): 14 s on 16 vCPUs (AMD EPYC).", "Our DFT code, r²SCAN DFPT Γ-point phonons, permittivity and Born charges with their ground state (40 atoms, 24 k-points, further k-points of its own for the field's response): 3.0 min on 4 vCPUs (AMD EPYC 9R45).", "pydefect, finite-size charge corrections, 198 runs: 2 to 4 s each on 4 vCPUs, summing to 7.8 min.", "Our DFT code, r²SCAN DFPT permittivity and Born charges with their ground state (40 atoms, 24 k-points, further k-points of its own for the field's response): 62 s on 4 vCPUs (AMD EPYC).", "Our DFT code, RPA@r²SCAN dielectric matrix at one q-point with its ground state (40 atoms, 2 k-points, 1,649 empty bands, 150 eV screening cutoff): 58 s on 16 vCPUs (AMD EPYC).", "Our DFT code, DD-RSH-CAM single point (40 atoms, 16 k-points): 1.9 min on 16 vCPUs (AMD EPYC).", "Its runs, timed or not, include those on the perfect crystal, and any on an element, but not those behind its hull of competing phases."]}}